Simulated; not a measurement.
{"formula": "Y2GaSi2", "space_group": "Immm", "property": "relaxed structure and formation energy", "method": {"name": "r²SCAN", "program": "dft", "known_error": "On alloys and other crystals with few anions or none in our tests, it missed measured formation enthalpies by 0.05 eV per atom and volumes by 1.5% on average. Its competing phases and elements may have used any of our builds. Put on one zero, their energies agreed within 0.13 meV per atom in nine of ten, but about one magnetic run in fifty ended in another state."}, "notes": ["A learned potential took the relaxation's first steps, and DFT finished it. No distortion of lower symmetry was looked for, except any that an order of spins or orbitals brings, so the crystal may be unstable against one.", "The hull is built from a list of measured and predicted phases of these elements, in the same method. Most of those were relaxed by a learned potential and then loosely by DFT, which in a few left the potential's cell as it was.", "In our tests the cohesive energies of 22 transition metals missed by 0.4 eV per atom on average, and a compound carries its elements' errors in proportion.", "The states at the Fermi level are averaged over about 0.1 eV.", "The formation energy is relative to hcp Y (ferromagnetic in r²SCAN, unlike the real metal; the moments lower that metal by about 40 meV per Y atom), α-Ga and diamond Si.", "Our list of phases has no other structure of this formula, so none was compared."], "structure": {"cell": {"a": 4.04, "b": 5.882, "c": 8.617}, "sites": [["Y", "4i", 0, 0, 0.2842], ["Ga", "2b", 0, 0.5, 0.5], ["Si", "4g", 0, 0.2965, 0]], "relaxed_in": "r²SCAN", "before_relaxation": {"source": "a calculated one from the Alexandria database", "space_group": "Immm", "cell": {"a": 4.079, "b": 5.819, "c": 8.653}, "sites": [["Y", "4i", 0, 0, 0.2861], ["Ga", "2b", 0, 0.5, 0.5], ["Si", "4g", 0, 0.295, 0]]}}, "values": {"formation_energy_eV_per_atom": -0.751, "energy_above_hull_meV_per_atom": 49, "cohesive_energy_eV_per_atom": 4.83, "band_gap_eV": 0.0, "states_at_fermi_level_per_eV_per_atom": 0.45, "unenhanced_sommerfeld_coefficient_mJ_per_K2_per_mol_of_atoms": 1.07, "density_g_per_cm3": 4.93, "volume_Å3_per_atom": 20.48, "magnetic_order": "none", "dimensions_of_bonding": 3, "is_polar": false, "nearest_neighbours_Å": {"Si–Si": 2.39, "Ga–Si": 2.67, "Y–Si": 3.0}, "neighbours": {"Y": "6 Si (4 at 3.00 and 2 at 3.01 Å), 4 Ga (2 at 3.17 and 2 at 3.48 Å) and 5 Y (4 at 3.62 and 1 at 3.72 Å)", "Ga": "4 Si at 2.67 Å and 8 Y (4 at 3.17 and 4 at 3.48 Å)", "Si": "1 Si at 2.39 Å, 2 Ga at 2.67 Å and 6 Y (4 at 3.00 and 2 at 3.01 Å)"}, "lowest_mixture_of_other_formulas": [{"formula": "YGaSi", "space_group": "Imma", "share_of_atoms": 0.6, "formation_energy_eV_per_atom": -0.733, "structure_is_from": "Alexandria"}, {"formula": "YSi", "space_group": "Cmcm", "share_of_atoms": 0.4, "formation_energy_eV_per_atom": -0.9, "structure_is_from": "the Materials Project"}], "energy_above_that_mixture_meV_per_atom": 49}, "notes_on_the_results": {"notes": ["The relaxed crystal is itself among the listed phases, one built by analogy with a form of Y₂AlSi₂.", "No lower state came from starting with parallel spins."]}, "run_times": {"relaxation_and_ground_state": ["The learned potential PET-MAD, first guess at the structure, which DFT may not use (5 atoms): 12 s on 4 vCPUs (AMD EPYC).", "r²SCAN single point, 5 runs (5 atoms): from 6 s (288 k-points, light settings) to 10 s (288 k-points, spin-polarised, light settings) on 4 vCPUs (AMD EPYC), summing to 43 s.", "r²SCAN relaxation (5 atoms, 576 k-points, 6 steps): 9 s on 16 vCPUs (AMD EPYC).", "r²SCAN single point with band energies (5 atoms, 576 k-points, bands at 331 k-points): 13 s on 4 vCPUs (AMD EPYC).", "Together these used 6.9 vCPU-minutes."]}}